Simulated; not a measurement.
{"formula": "Sr3Ga2O5Cl2", "space_group": "P2_12_12_1", "property": "electric field gradients and quadrupole couplings", "method": {"name": "r²SCAN", "program": "dft", "known_error": "In our tests on 74 crystals, 83 quadrupole couplings of various elements lay typically 10% from the measured ones, and within 25% four times in five, though small ones can be far off."}, "notes": ["The gradients are for atoms at rest. Vzz is the tensor's principal value of largest size. A coupling is the size of eQVzz/h, for the isotope's tabulated quadrupole moment Q (Stone, IAEA, INDC(NDS)-0833, 2021). A site's number counts its element's sites in the structure's order.", "The remaining notes are on the crystal's structure and ground state.", "A measured crystal that otherwise matches it is reported with a distortion to a lower symmetry, which the calculated one lacks.", "The gap in r²SCAN is typically 20 to 30% too narrow, by our tests."], "caution": "Some of these results are doubtful; see the notes after them.", "structure": {"cell": {"a": 9.559, "b": 9.566, "c": 9.585}, "sites": [["Sr", "4a", 0.0007, 0.2253, 0.416], ["Sr", "4a", 0.0827, 0.9583, 0.7445], ["Sr", "4a", 0.2261, 0.5846, 0.4866], ["Ga", "4a", 0.095, 0.8931, 0.4049], ["Ga", "4a", 0.103, 0.0901, 0.1044], ["O", "4a", 0.011, 0.9687, 0.9923], ["O", "4a", 0.0311, 0.4871, 0.9894], ["O", "4a", 0.0316, 0.7218, 0.3417], ["O", "4a", 0.1587, 0.0221, 0.2775], ["O", "4a", 0.2346, 0.8403, 0.5294], ["Cl", "4a", 0.1731, 0.2668, 0.6844], ["Cl", "4a", 0.2139, 0.6577, 0.7979]], "relaxed_in": "r²SCAN", "starting_structure": "a measured one from the Crystallography Open Database"}, "values": {"sites": {"Sr1": {"Vzz_1e21_V_per_m2": 11.0, "asymmetry": 0.65, "isotope": "87Sr", "quadrupole_coupling_size_MHz": 80.8, "highest_NQR_line_MHz": 13.0}, "Sr2": {"Vzz_1e21_V_per_m2": 10.7, "asymmetry": 0.75, "isotope": "87Sr", "quadrupole_coupling_size_MHz": 79.0, "highest_NQR_line_MHz": 12.5}, "Sr3": {"Vzz_1e21_V_per_m2": 10.9, "asymmetry": 0.71, "isotope": "87Sr", "quadrupole_coupling_size_MHz": 80.3, "highest_NQR_line_MHz": 12.8}, "Ga1": {"Vzz_1e21_V_per_m2": 3.88, "asymmetry": 0.71, "isotope": "69Ga", "quadrupole_coupling_size_MHz": 16.1, "highest_NQR_line_MHz": 8.68}, "Ga2": {"Vzz_1e21_V_per_m2": -5.0, "asymmetry": 0.94, "isotope": "69Ga", "quadrupole_coupling_size_MHz": 20.7, "highest_NQR_line_MHz": 11.8}, "O1": {"Vzz_1e21_V_per_m2": 5.62, "asymmetry": 0.16, "isotope": "17O", "quadrupole_coupling_size_MHz": 3.48, "highest_NQR_line_MHz": 1.04}, "O2": {"Vzz_1e21_V_per_m2": 4.89, "asymmetry": 0.11, "isotope": "17O", "quadrupole_coupling_size_MHz": 3.03, "highest_NQR_line_MHz": 0.906}, "O3": {"Vzz_1e21_V_per_m2": 8.14, "asymmetry": 0.33, "isotope": "17O", "quadrupole_coupling_size_MHz": 5.04, "highest_NQR_line_MHz": 1.48}, "O4": {"Vzz_1e21_V_per_m2": 7.87, "asymmetry": 0.48, "isotope": "17O", "quadrupole_coupling_size_MHz": 4.87, "highest_NQR_line_MHz": 1.4}, "O5": {"Vzz_1e21_V_per_m2": 8.23, "asymmetry": 0.19, "isotope": "17O", "quadrupole_coupling_size_MHz": 5.09, "highest_NQR_line_MHz": 1.52}, "Cl1": {"Vzz_1e21_V_per_m2": -3.24, "asymmetry": 0.24, "Vzz_axis": "along its bonds to Ga and O", "isotope": "35Cl", "quadrupole_coupling_size_MHz": 6.4, "highest_NQR_line_MHz": 3.23}, "Cl2": {"Vzz_1e21_V_per_m2": -4.24, "asymmetry": 0.14, "Vzz_axis": "towards a neighbouring O", "isotope": "35Cl", "quadrupole_coupling_size_MHz": 8.37, "highest_NQR_line_MHz": 4.2}}}, "ground_state": {"method": "r²SCAN", "program": "dft", "energy_above_hull_meV_per_atom": 0, "magnetic_order": "none"}, "notes_on_the_results": {"notes": ["By Löwdin's projections, Cl1's p orbital along the axis of Vzz holds 1.83 electrons, and the two across it 1.82 each on average; Cl2's p orbital along the axis of Vzz holds 1.84 electrons, and the two across it 1.81 each on average. These counts move charge from anions to cations, so they compare only between sites with like neighbours, and to about 0.03 electron. In our tests an imbalance of under 0.2 electron followed the gradient poorly.", "Where the asymmetry is near 1, Vzz's sign and axis say little.", "The remaining notes are on the crystal's structure and ground state.", "The crystal's relaxation began in space group P2_1 with 48 atoms in the primitive cell, and ended within 0.03 Å of the higher symmetry of space group P2_12_12_1."]}, "run_times": {"this_property": ["r²SCAN single point with electric field gradients (48 atoms, 54 k-points): 56 s on 16 vCPUs (AMD EPYC).", "r²SCAN single point (48 atoms, 54 k-points): 95 s on 16 vCPUs (AMD EPYC).", "Together these used 40 vCPU-minutes."]}}